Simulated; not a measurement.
{"material": "amorphous Si₉₂La₈ oxide", "family": "silicate glasses and oxynitrides", "design": {"base": "Si", "second": "La", "second_percent": 8, "third": null, "third_percent": 0, "fourth": null, "fourth_percent": 0, "nitrogen": 0}, "nominal_atomic_percent": {"La": 2.7, "O": 66.22, "Si": 31.08}, "method": "The learned potential PET-MAD-S 1.6 cooled 6 melts of about 100 atoms (starting temperature 4000 to 4500 K) at 88 to 99 K/ps, with its pressure corrected to DFT's, to 45% of their starting temperature, and then to 300 K in a few ps. r²SCAN+rVV10 then relaxed each glass's atoms and volume at 0 K. Springs kept the hot anions from pairing. So fast a quench leaves more disorder than a real glass has, and the composition may really crystallise or unmix. VASP then calculated the cells in r²SCAN+rVV10 at one k-point, without spin. A cell counts as relaxed if no force is over 0.15 eV/Å. A learned potential proposes how the ions follow a strain or a field, and directions in which it slides are pinned. That can leave one cell's modulus a fifth too high. The moduli are Voigt's averages, an upper bound. Neighbours are counted within 1.32 times the cation's usual distance to its three nearest anions, and their means are over the cations. The mean bond length averages each kind of bond's median. The formation energy is from the elements' crystals and molecules, whose runs had their own cutoff and k-meshes, with no correction. ε∞ and the Born charges are plain r²SCAN's. The spectrum is VASP's r²SCAN+U, with a U of 3 eV on La's 4f shell, in Dudarev's form. It is of independent electrons on a 2×2×2 mesh, with the empty bands raised by HSE06's shift from r²SCAN+U's levels. Tauc's line is fitted where α is 30,000 to 200,000 per cm, and no gap is given where it ends well below the cells' lowest transitions. The index is at 633 nm, from ε∞ in a finite field, with that spectrum's dispersion.", "check_against_measurements": {"summary": "Against measurements on dense films and bulk glasses of oxides and oxynitrides, this method's mean error, and its root-mean-square error in a change, were: density 1% low and 5% (45 cases); Young's modulus 18% low and 21% (29 cases); index 1% high and 3% (34 cases); dielectric constant κ 3% low and 37% (76 cases); Tauc gap 13% low and 23% (31 cases, and 1 with no value). Over amorphous materials of all sorts, they were 1% high and 2% for 50 bond lengths, and 1% high and 13% for 53 coordination numbers. No formation energy or thermal conductivity was compared. Those cases had no U on La, so the Tauc gap and the index with it haven't been compared with measurements.", "properties": {"density": {"bar": "met", "least_change_taken_as_resolved": "12%"}, "Young's modulus": {"bar": "missed, with an error in a change of 21% (23% among films), against a bar of 11% and 64% for predicting no change", "least_change_taken_as_resolved": "26%"}, "refractive index": {"bar": "missed, with an error in a change of 4.1% among films, against a bar of 3.5% and 19% for predicting no change", "least_change_taken_as_resolved": "7%"}, "dielectric constant κ": {"bar": "missed, with an error in a change of 37% (45% among films), against a bar of 15% and 90% for predicting no change", "least_change_taken_as_resolved": "57%"}, "Tauc gap": {"bar": "missed, with an error in a change of 23%, against a bar of 9% and 39% for predicting no change", "least_change_taken_as_resolved": "26%"}, "mean bond length": {"bar": "missed, with an error in a change of 2.7% among films, against a bar of 2% and 22% for predicting no change", "least_change_taken_as_resolved": "4%"}, "mean coordination number": {"bar": "missed, with an error in a change of 13% (15% among films), against a bar of 10% and 69% for predicting no change", "least_change_taken_as_resolved": "17%"}}}, "density_g_per_cm3": {"mean": 2.624, "standard_error": 0.078, "cells": 6}, "youngs_modulus_gpa": {"mean": 68.189, "standard_error": 2.741, "cells": 6}, "refractive_index": {"mean": 1.521, "standard_error": 0.02, "cells": 4}, "static_dielectric_constant": {"mean": 4.958, "standard_error": 0.303, "cells": 4}, "tauc_gap_ev": {"mean": 6.846, "standard_error": 0.039, "cells": 4}, "mean_coordination": {"mean": 4.144, "standard_error": 0.04, "cells": 6}, "mean_bond_length_angstrom": {"mean": 1.716, "standard_error": 0.027, "cells": 6}, "formation_energy_ev_per_atom": {"mean": -3.031, "standard_error": 0.009, "cells": 6}, "reuss_lower_bound_on_youngs_modulus_gpa": 58.637, "neighbours": {"La": {"O": {"number": 5.812, "median_distance_angstrom": 2.483}}, "O": {"La": {"number": 0.235, "median_distance_angstrom": 2.483}, "Si": {"number": 1.879, "median_distance_angstrom": 1.62}}, "Si": {"O": {"number": 4.0, "median_distance_angstrom": 1.62}}}, "spectrum": {"note": "Near and below the gap it includes the defect states that so fast a quench leaves.", "photon_energy_ev": [5.8, 6.3, 6.8, 7.3, 7.8, 8.3, 8.8, 9.3, 9.8], "epsilon_2": [0.0, 0.006, 0.021, 0.083, 0.185, 0.45, 0.676, 0.85, 1.03]}, "notes_on_the_results": {"remarks": ["HSE06's highest filled and lowest empty levels at Γ, which may be a defect's, lie 5.93, 6.07, 6.37, 6.53 eV apart in the cells. It puts the six levels on each side of the gap 1.20 eV further apart, on average, than r²SCAN+U does.", "Tauc's line is fitted to the cells' mean r²SCAN+U spectrum of independent electrons, raised by that much, where α is 30,000 to 200,000 cm⁻¹. α first reaches 10,000 cm⁻¹ at 7.10 eV and 100,000 cm⁻¹ at 8.30 eV.", "The cells' own indices are 1.493, 1.566, 1.484, 1.541, and those cells' mean density is 2.608 g/cm³."]}, "run_times": ["melt and quench on the learned potential PET-MAD-S 1.6 (with VASP's single points, to correct its pressure), 4 runs (98 to 100 atoms): 4,384 to 7,411 s each on 4 vCPUs (AMD EPYC, Intel Xeon).", "r²SCAN+rVV10 relaxation in VASP, 6 runs (98 to 101 atoms): 247 to 999 s each on 16 vCPUs (AMD EPYC, Intel Xeon).", "r²SCAN response to a field in VASP, 4 runs (98 to 101 atoms): 1,118 to 1,683 s each on 16 vCPUs (AMD EPYC, Intel Xeon).", "r²SCAN response to a field in VASP (again, by damped steps, as the Born charges had missed their sum rule), 2 runs (98 to 100 atoms): 1,205 to 2,065 s each on 16 vCPUs (AMD EPYC).", "r²SCAN+rVV10 force constants in VASP, 4 runs (98 to 101 atoms): 522 to 1,329 s each on 16 vCPUs (AMD EPYC, Intel Xeon).", "r²SCAN+rVV10 elastic constants in VASP, 6 runs (98 to 101 atoms): 887 to 1,448 s each on 16 vCPUs (AMD EPYC, Intel Xeon).", "HSE06 levels in VASP, 4 runs (98 to 101 atoms): 128 to 227 s each on 16 vCPUs (AMD EPYC, Intel Xeon).", "melt and quench on the learned potential PET-MAD-S 1.6, 2 runs (101 atoms): 4,483 to 4,592 s each on 4 vCPUs (AMD EPYC).", "r²SCAN+U levels in VASP, 4 runs (98 to 101 atoms): 139 to 169 s each on 4 vCPUs (AMD EPYC, Intel Xeon).", "r²SCAN+U optical spectrum in VASP, 4 runs (98 to 101 atoms): 439 to 707 s each on 16 vCPUs (AMD EPYC, Intel Xeon)."]}